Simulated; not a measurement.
{"formula": "CaBiO3", "space_group": "R3", "property": "elastic stiffness", "method": {"name": "r²SCAN, from the stresses under strains of about 1% with the atoms relaxed, at 0 K", "program": "dft", "known_error": "In our tests of r²SCAN on semiconductors and insulators without moments, the bulk modulus was typically 6% from the measured one (167 crystals), and the shear modulus 4%, mostly too high (57)."}, "notes": ["The constants are the independent ones, in Voigt's notation, with x along a and y in the plane of a and b.", "The first three moduli are a polycrystal's, as Hill's means of Reuss's and Voigt's bounds, and they give the sound speeds and the Debye temperature. The hydrostatic bulk modulus is a single crystal's, in the limit of zero pressure. The minimum conductivity is Cahill's estimate of what vibrations alone would carry in the same solid fully disordered, at high temperature, and isn't the crystal's.", "An elastically stable crystal can still have unstable vibrations.", "The values leave out spin–orbit coupling.", "The remaining notes are on the crystal's structure and ground state.", "The gap in r²SCAN is typically 20 to 30% too narrow, by our tests."], "caution": "The crystal's structure or ground state is in some doubt; see the notes after the results.", "values": {"bulk_modulus_GPa": 104, "shear_modulus_GPa": 47.5, "young_modulus_GPa": 124, "poisson_ratio": 0.3, "elastically_stable": true, "elastic_constants_GPa": {"C11": 195, "C12": 105, "C13": 62.6, "C33": 126, "C44": 50.1, "C14": 0.6, "C15": 3.2}, "density_g_per_cm3": 6.64, "hydrostatic_bulk_modulus_GPa": 99.4, "bulk_modulus_bounds_GPa": [99.4, 108], "shear_modulus_bounds_GPa": [46.9, 48.0], "universal_anisotropy_index": 0.21, "bulk_over_shear_modulus": 2.19, "young_moduli_along_x_y_z_GPa": [130, 130, 100], "linear_compressibilities_along_x_y_z_per_TPa": [2.13, 2.13, 5.8], "longitudinal_sound_speed_km_per_s": 5.02, "transverse_sound_speed_km_per_s": 2.67, "mean_sound_speed_km_per_s": 2.99, "debye_temperature_K": 362, "minimum_lattice_thermal_conductivity_W_per_m_K": 0.95}, "structure": {"cell": {"a": 5.853, "c": 15.031}, "sites": [["Ca", "3a", 0, 0, 0], ["Ca", "3a", 0, 0, 0.2766], ["Bi", "3a", 0, 0, 0.4905], ["Bi", "3a", 0, 0, 0.78], ["O", "9b", 0.0572, 0.7138, 0.5566], ["O", "9b", 0.0695, 0.3779, 0.0656]], "relaxed_in": "r²SCAN", "starting_structure": "a calculated one from the Open Quantum Materials Database"}, "ground_state": {"method": "r²SCAN", "program": "dft", "energy_above_hull_meV_per_atom": 12, "magnetic_order": "none"}, "notes_on_the_results": {"notes": ["The remaining notes are on the crystal's structure and ground state.", "Another structure of this formula, one from OQMD in space group R3 too but with its atoms arranged differently, lies 12 meV per atom below the crystal."]}, "run_times": {"this_property": ["r²SCAN relaxation in a fixed cell for the elastic constants, 4 runs (10 atoms, 5×5×5 k-mesh, 6 steps): 18 to 24 s each on 16 vCPUs (AMD EPYC), summing to 82 s.", "r²SCAN relaxation in a fixed cell for the elastic constants (10 atoms, 5×5×5 k-mesh, 4 steps): 25 s on 4 vCPUs (AMD EPYC).", "Together these used 24 vCPU-minutes."]}}